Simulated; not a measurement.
{"title": "F• breaking the Si–Si back bond of (*Si)₃SiF, on Si(111), with one F on each top Si atom", "sort": "a radical's attack on a back bond", "process": "chemical etching, by neutral molecules or atoms in a vacuum, with no ions, light or solvent", "equation": "(*Si)₃SiF + F(g) → (*Si)₂SiF₂ + *Si•", "notation": "A star marks an atom that is bound to the rest of the solid, a dot a dangling bond, and (g) one molecule or atom in the gas.", "surface": "Si(111), with one F on each top Si atom.", "molecules": ["F, fluorine atom"], "series": [{"series": "A radical breaks one of a surface atom's bonds (the surface: Si(111), with one F on each top Si atom; the site: 1; the bond: to *Si (a back bond); the atom's end groups: F; the atom's bonds to the solid: 3; the atom that the radical attacks: the reacting one)", "what_changes": "the etchant", "here": "F"}, {"series": "A radical breaks one of a surface atom's bonds (the etchant: F; the atom's end groups: F; the atom's bonds to the solid: 3; the atom that the radical attacks: the reacting one; the kind of bond: one to the solid)", "what_changes": "the surface and its site, and where an atom has unlike bonds the one that breaks", "here": "Si(111), with one F on each top Si atom; site 1; (*Si)₃SiF; bond to *Si (a back bond)"}, {"series": "A radical breaks one of a surface atom's bonds (the etchant: F; the surface: Si(111), with one F on each top Si atom; the site: 1; the atom's end groups at first: F; the atom that the radical attacks: the reacting one; the kind of bond: one to the solid; the earlier steps' gas: F₂)", "what_changes": "the number of earlier steps on that atom", "here": "0, (*Si)₃SiF, bond to *Si (a back bond)"}, {"series": "A radical breaks one of a surface atom's bonds (the etchant: X; the surface: Si(111), with one X on each top Si atom; the site: 1; the bond: to *Si (a back bond); the atom's end groups: X; the atom's bonds to the solid: 3; the atom that the radical attacks: the reacting one)", "what_changes": "the halogen X", "here": "F"}], "method": {"slab": "The slab was cut from the bulk crystal, with 3 bilayers and an H-capped back. The lowest bilayer and its H are held. For this record DFT relaxed all but the 27 held atoms of the slab's 72 (Si₅₄H₉F₉), in a periodic cell of 11.53 by 11.53 Å at 120° (1.15 nm²) that is 25 Å high.", "dft": "Plane-wave PAW DFT, with a cutoff of 570 eV (around which the plane waves fade out), a 2×2 mesh of k-points shifted from Γ by 0.5 and 0.5 of a step, Gaussian smearing of 0.01 eV and a dipole correction. Each gas is one molecule in a box, at the same cutoff. Structures were converged on r²SCAN+rVV10's own forces, to 0.03 eV/Å unless a doubt says otherwise, by our optimiser, in which a learned potential only chooses the next point. Each energy is then a single point with a search for lower electronic states, magnetic ones included. The values in HSE06-D3(BJ), rev-vdW-DF2 and RPBE are such single points on r²SCAN+rVV10's structures, and not those methods' own minima or saddles. RPBE has no dispersion term, so can put a state that dispersion binds, as it does a large adsorbed molecule, far too high.", "search": "Paths were searched with the potential PET-MAD (PET-MAD-S 1.6, learned from r²SCAN without spin), with D3(BJ) added. From 3 choices of reacting atoms it relaxed 80 poses with the bonds half made, tried to climb from 11 of them to saddles, and drove the bonds from 26 other starts, and found 17 paths, repeats included. One of the lowest paths was then tried in DFT. A path, or another reaction altogether, may exist. Beside those counts, a second search from 32 new starts, with another learned potential, offered DFT no further path. Paths that begin after some other reaction were refused. That was so for 9 of the first search's tries, so another reaction may come first. Products with no other broken bond were also sought from every side of the bond. In a further try DFT led the etchant to the bond along 5 open lines, which PET-MAD had helped to choose. On a line, one of the etchant's atoms was held near points 0.2 Å apart while the rest relaxed roughly, and was then let go. Saddles were sought freely from the humps of any line that ended as asked. Of 5 starts, 2 gave the step's new bonds with no other change, and 3 took the etchant to another atom or bond. DFT then repeated 3 refused starts, from this try or the earlier searches, with the same step at any atom that is equivalent by symmetry now counting. That gave no whole path that could be used.", "zero_point_terms": "They are harmonic, from the vibrations of 9 atoms at and around the reacting bonds, with all the others held.", "warnings": "The optimiser's points go through the program's interface for dynamics, which can warn of a trajectory's energy whenever the search jumps to an unrelated structure. A real change of electronic state at a given structure shows against its single point, and is then listed as a doubt."}, "known_errors": ["For five abstractions of H from silanes and germane by H or Br atoms in the gas, whose measured activation energies are 0.03 to 0.22 eV, r²SCAN+rVV10 and HSE06-D3(BJ) gave no barrier, and CCSD(T) on r²SCAN+rVV10's paths was 67% too low, so all missed our mark. The highest step of one atom's removal didn't predict the measured activation energies of eight whole etches of Si and SiO₂, and missed our mark. Three of those, all by halogens or their atoms, had a stage for which no path to a stable product was found, and the other five were off by 0.8 eV on average (about 80%).", "In a random 44 steps with a whole barrier, a harder search from another seed moved that by a mean 0.04 eV (3%), and lowered no highest saddle by over 0.05 eV, but in two it found only a barrier 0.3 or 0.5 eV (5 or 48%) higher. Of eight with a partial or stray path, it lowered one by 1.05 eV (75% of those barriers' mean). Of 11 with no barrier, it gave a saddle in one. ", "Energies are electronic ones, extrapolated to no smearing, with no zero-point, thermal or entropy terms and no spin–orbit coupling. They hold for this slab and coverage, and the slab's size wasn't varied for this case.", "So the lack of a path doesn't show that this step is hard."], "doubts": ["Semilocal DFT spreads an unpaired electron too widely, which usually lowers a radical's barriers, and can remove them.", "The full, ordered layer is an idealised ending.", "Some of these results are doubtful; see the notes after them."], "reacting_bonds": {"mechanism_searched": "The radical binds to the reacting Si atom, and the bond parts. An attack on the bond's other atom is another step.", "where_the_product's_search_began": "directly", "bonds_to_form": ["Si46–F73"], "bonds_to_break": ["Si46–Si45"]}, "outcome": "No path for this step was found, so the barrier is unknown. The search ended thus: “The path has a hump, at which no saddle was found.” The product is the lowest that a separate search with the potential found, relaxed by DFT.", "values": [{"quantity": "barrier", "definition": "No path was found.", "eV": null}, {"quantity": "reaction energy", "definition": "The energy of the surface after the step less that of the reactants apart. It's negative where the step releases energy.", "eV": {"r²SCAN+rVV10": -3.55, "HSE06-D3(BJ)": -3.24, "rev-vdW-DF2": -3.71, "RPBE": -3.11}, "agreement": "The slab's 3 methods with dispersion agree on the sign, and span 0.47 eV, or 13% of r²SCAN+rVV10's value. RPBE, without dispersion, has the same sign as r²SCAN+rVV10.", "zero_point_term_to_add_eV": {"r²SCAN+rVV10": 0.06}}], "states": {"about": "All of these are r²SCAN+rVV10's, unless a key names another method. An atom's number is its place in the cell, and a bonded neighbour is any atom within about 1.3 times the sum of the covalent radii, which at a saddle can be a mere contact. Energies count from the surface before the step, with any arriving gas far away. Bader's charges are left out where their basins were doubtful, and on a slab with covalent bonds between like atoms, where their signs can mislead. Löwdin's are on another scale, and are too positive by the electrons that their orbitals miss, as their mean shows. Atoms' moments are Hirshfeld's. A slab's gap and edges are those of the whole thin slab at its k-points, surface states and underside included, so they aren't the material's own. Those points omit Γ, so they can overstate even the slab's gap, and serve only to compare states. The dipole is the whole cell's, and is positive where its positive end is on top.", "in_order": [{"state": "the surface before the step", "is": "a minimum", "lengths_Å": {"Si46–Si45": 2.34}, "bonded_neighbours_Å": {"Si45": "Si54 2.34, Si46 2.34, Si48 2.35, Si30 2.36", "Si46": "F64 1.60, Si37 2.34, Si45 2.34, Si43 2.35"}, "loewdin_charges_e": {"Si45": -0.1, "Si46": 0.73, "mean of all atoms": 0.05}, "gap_eV": {"r²SCAN+rVV10": 1.29, "HSE06-D3(BJ)": 1.73}, "band_edges_from_the_vacuum_eV": {"r²SCAN+rVV10": {"highest_filled": -6.8, "lowest_empty": -5.51}, "HSE06-D3(BJ)": {"highest_filled": -7.18, "lowest_empty": -5.45}}, "dipole_e_Å": -1.21}, {"state": "the arriving gas", "is": "an atom of F", "bonded_neighbours_Å": {"F73": "none"}, "loewdin_charges_e": {"F73": 0.0, "mean of all atoms": 0.0}, "moments_muB": {"molecule": 1.0, "F73": 1.0}}, {"state": "the surface after the step", "is": "a minimum", "energy_eV": -3.55, "lengths_Å": {"Si46–F73": 1.6, "Si46–Si45": 3.06}, "bonded_neighbours_Å": {"Si45": "Si30 2.31, Si48 2.33, Si54 2.33", "Si46": "F73 1.60, F64 1.61, Si37 2.36, Si43 2.36", "F73": "Si46 1.60"}, "loewdin_charges_e": {"Si45": -0.04, "Si46": 1.18, "F73": -0.45, "mean of all atoms": 0.05}, "moments_muB": {"cell": 1.0, "Si45": 0.42}, "gap_eV": {"r²SCAN+rVV10": 0.47, "HSE06-D3(BJ)": 0.79}, "band_edges_from_the_vacuum_eV": {"r²SCAN+rVV10": {"highest_filled": -6.56, "lowest_empty": -6.1}, "HSE06-D3(BJ)": {"highest_filled": -6.92, "lowest_empty": -6.12}}, "dipole_e_Å": -1.23}]}, "structures": {"about": "Positions in Å of the reacting groups and the atoms that hold them, with the vacuum along +z. The minima and saddles are r²SCAN+rVV10's. The slab is periodic in its plane, so two bonded atoms may be printed a cell apart.", "the surface before the step": "Si30 3.84 2.22 11.41; Si37 5.77 5.55 13.77; Si43 1.92 5.55 13.77; Si45 3.84 2.22 13.77; Si46 3.84 4.44 14.53; Si48 5.77 1.11 14.53; Si54 1.92 1.11 14.53; F64 3.85 4.44 16.13", "the surface after the step": "Si30 3.84 2.21 11.36; Si37 5.79 5.55 13.82; Si43 1.90 5.55 13.82; Si45 3.84 2.22 13.67; Si46 3.85 4.96 15.02; Si48 5.75 1.17 14.51; Si54 1.94 1.17 14.51; F64 3.84 6.11 16.14; F73 3.85 3.68 15.98"}, "notes_on_the_results": {"doubts": ["One of the potential's lowest adsorbed complexes reacted as DFT relaxed it, by this step or another, so there may be a way with no barrier.", "The program warned of the electronic state or energy of the surface after the step (changed spin)."]}, "run_times": ["search for the step's paths with the learned potential PET-MAD and D3(BJ), 2 runs (73 atoms): 139 to 852 s each on 16 vCPUs (AMD EPYC).", "starts for a second search with the learned potential PET-MAD and D3(BJ), 2 runs (73 atoms): 104 to 120 s each on 8 vCPUs (AMD EPYC, Intel Xeon).", "searches for saddles and their ends with a learned potential, and not DFT, 2 runs (73 atoms): 21 to 87 s each on one shared H100.", "r²SCAN+rVV10 relaxation, with the learned potential PET-MAD choosing the steps, 6 runs (72 to 73 atoms): 37 to 956 s each on 16 vCPUs (AMD EPYC).", "r²SCAN+rVV10 single point, with a search for lower electronic states, 8 runs (72 to 73 atoms): 61 to 432 s each on 16 vCPUs (AMD EPYC).", "r²SCAN+rVV10 relaxation of a molecule in the DFT code, with the learned potential PET-MAD choosing the steps (1 atoms): 19 s on 8 vCPUs (AMD EPYC).", "r²SCAN+rVV10 single point of a molecule in the DFT code, with a search for lower electronic states (1 atoms): 22 s on 8 vCPUs (AMD EPYC).", "r²SCAN+rVV10 search for saddles and their ends in the DFT code, with the learned potential PET-MAD choosing the steps, 3 runs (73 atoms): 813 to 1,494 s each on 16 vCPUs (AMD EPYC).", "search for the lowest product with the learned potential PET-MAD and D3(BJ) (73 atoms): 142 s on 16 vCPUs (AMD EPYC).", "rev-vdW-DF2 single point of a molecule in the DFT code, with a search for lower electronic states (1 atoms): 17 s on 8 vCPUs (AMD EPYC).", "RPBE single point of a molecule in the DFT code, with a search for lower electronic states (1 atoms): 8 s on 8 vCPUs (AMD EPYC).", "HSE06-D3(BJ) single point of a molecule in the DFT code, with a search for lower electronic states (1 atoms): 10 s on 8 vCPUs (AMD EPYC).", "rev-vdW-DF2 single point, with a search for lower electronic states, 3 runs (72 to 73 atoms): 35 to 194 s each on 16 vCPUs (AMD EPYC).", "RPBE single point, with a search for lower electronic states, 3 runs (72 to 73 atoms): 26 to 122 s each on 16 vCPUs (AMD EPYC).", "HSE06-D3(BJ) single point, with a search for lower electronic states, 3 runs (72 to 73 atoms): 14 to 16 s each on one H200.", "r²SCAN+rVV10 force constants by finite differences in the DFT code, 4 runs (72 to 73 atoms): 171 to 653 s each on 16 vCPUs (AMD EPYC).", "r²SCAN+rVV10 force constants by finite differences in the DFT code (1 atoms): 24 s on 8 vCPUs (AMD EPYC).", "single points on a second search's paths with the learned potential PET-MAD and D3(BJ) (73 atoms): 30 s on 4 vCPUs (AMD EPYC).", "search for open lines to the bond with the learned potential PET-MAD and D3(BJ) (73 atoms): 809 s on 16 vCPUs (AMD EPYC).", "r²SCAN+rVV10 search for a direct attack in the DFT code, with the learned potential PET-MAD choosing the steps, 8 runs (73 atoms): 1,250 to 6,663 s each on 16 vCPUs (AMD EPYC, Intel Xeon).", "search for an intact product with the learned potential PET-MAD and D3(BJ) (73 atoms): 281 s on 16 vCPUs (AMD EPYC)."]}